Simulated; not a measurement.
{"title": "an adsorbed NbCl taking Cl from the terrace, and leaving as NbCl₂, on Nb(110) with 4 Cl on the cell's terrace", "sort": "a metal adatom's uptake of a ligand, and its desorption", "process": "chemical etching, by neutral molecules or atoms in a vacuum, with no ions, light or solvent", "equation": "*NbCl + *Cl → NbCl₂(g)", "notation": "A star marks an atom or group that is bound to the metal, and (g) one molecule in the gas. The adatom is written with every ligand that touches it, whether or not that also touches the terrace.", "surface": "Nb(110), with one Nb adatom as *NbCl, and 4 further Cl on the terrace in each cell (3.3 per nm²). A learned potential relaxed 240 arrangements, and DFT 3 of the lowest that have just those ligands on the adatom, a further Cl near it and a whole terrace. The lowest that kept those ligands and the terrace in DFT is used, and another form may be lower.", "series": [{"series": "A metal's adatom takes a ligand from the terrace and desorbs (the element that it takes: Cl; the atoms of that element that it already has: 1; its other ligands, which are O atoms: 0; the atoms of that element on the cell's terrace: 4)", "what_changes": "the metal and its face", "here": "Nb on Nb(110)"}, {"series": "A metal's adatom takes a ligand from the terrace and desorbs (the metal and its face: Nb on Nb(110); the atoms of that element that it already has: 1; its other ligands, which are O atoms: 0; the atoms of that element on the cell's terrace: 4)", "what_changes": "the element that it takes", "here": "Cl"}, {"series": "A metal's adatom takes a ligand from the terrace and desorbs (the metal and its face: Nb on Nb(110); the element that it takes: Cl; its other ligands, which are O atoms: 0; the atoms of that element on the cell's terrace: 4)", "what_changes": "the atoms of that element that it already has", "here": 1}, {"series": "A metal's adatom takes a ligand from the terrace and desorbs (the metal and its face: Nb on Nb(110); the element that it takes: Cl; the atoms of that element that it already has: 1; the atoms of that element on the cell's terrace: 4)", "what_changes": "its other ligands, which are O atoms", "here": 0}, {"series": "A metal's adatom takes a ligand from the terrace and desorbs (the metal and its face: Nb on Nb(110); the element that it takes: Cl; the atoms of that element that it already has: 1; its other ligands, which are O atoms: 0)", "what_changes": "the atoms of that element on the cell's terrace", "here": 4}], "method": {"slab": "The slab was cut from the bulk crystal, with 4 atomic layers. The lowest 2 are held at the bulk's places. For this record DFT relaxed all but the 32 held atoms of the slab's 70 (Nb₆₅Cl₅), in a periodic cell of 11.41 by 11.41 Å at 109° (1.23 nm²) that is 22.5 Å high.", "dft": "Plane-wave PAW DFT, with a cutoff of 510 eV (around which the plane waves fade out), a 3×3 mesh of k-points centred on Γ, Gaussian smearing of 0.2 eV and a dipole correction. Each gas is one molecule in a box, at the same cutoff. Structures were converged on r²SCAN+rVV10's own forces, to 0.03 eV/Å unless a doubt says otherwise, by our optimiser, in which a learned potential only chooses the next point. Each energy is then a single point with a search for lower electronic states, magnetic ones included. The values in rev-vdW-DF2 and RPBE are such single points on r²SCAN+rVV10's structures, and not those methods' own minima or saddles. RPBE has no dispersion term, so can put a state that dispersion binds, as it does a large adsorbed molecule, far too high.", "search": "Paths were searched with the potential PET-MAD (PET-MAD-S 1.6, learned from r²SCAN without spin), with D3(BJ) added. From 4 choices of reacting atoms it relaxed 363 poses with the bonds half made, tried to climb from 9 of them to saddles, and drove the bonds from 40 other starts, and found 27 paths, repeats included. The choices were of these sorts: with Cl pulled along the terrace; with Cl pulled off the terrace. 4 of the lowest paths were then tried in DFT. The record gives the lowest, preferring those without side reactions. Each saddle has a negative curvature in DFT, and was followed down on both sides. A lower path, or another reaction altogether, may exist. Beside those counts, a second search from 46 new starts, with another learned potential, offered DFT two further paths. The path that is given came from it. Lastly, a learned potential tried 231 hops, turns and uptakes, in search of a lower route, with any minima that the terrace's symmetry or an exchange of like atoms relates taken as one. That gave none.", "zero_point_terms": "They are harmonic, from the vibrations of 8 atoms at and around the reacting bonds, with all the others held.", "warnings": "The optimiser's points go through the program's interface for dynamics, which can warn of a trajectory's energy whenever the search jumps to an unrelated structure. A real change of electronic state at a given structure shows against its single point, and is then listed as a doubt."}, "known_errors": ["This sort of step hasn't been checked against measurements. In a related check of 14 measured bonds of H, O, Cl and I atoms to metals, r²SCAN+rVV10 overbound by a mean 12% (28% in the four with a halogen), where RPBE erred by 5%.", "In 25 such steps whose site and path were searched again, from other seeds and harder, the barrier moved by a mean 0.09 eV (16%). It fell by 0.1 to 0.2 eV in four, and rose by 0.1 to 0.5 eV in six. ", "Energies are electronic ones, extrapolated to no smearing, with no zero-point, thermal or entropy terms and no spin–orbit coupling. They hold for this slab and coverage, and the slab's size wasn't varied for this case.", "The adatom stands for one that a step edge, an ion or earlier etching has supplied, and the cost of making it isn't included. Real metals often etch through a thicker reacted layer, or as dimers and trimers, which weren't calculated."], "doubts": ["The leaving molecule has an open shell, for which semilocal DFT without spin–orbit coupling is less sure. That bears only on the energies to the gas."], "reacting_bonds": {"mechanism_searched": "The adatom binds one more Cl, which may also stay bound to the terrace. The path ends at the adsorbed NbCl₂, if that has a minimum, and the desorption is then given only as an energy.", "bonds_to_form": ["Nb65–Cl67"], "bonds_free_to_break_or_stay": ["Nb50–Cl67", "Nb54–Cl67", "Nb55–Cl67"]}, "outcome": "Two saddles were found on the path. The step's largest rise is from the surface before the step to the products apart. The barrier's saddle is that of the approach across the terrace, with the new bond's atoms still 3.8 Å apart. At the path's end the new ligand is on 3 terrace atoms.", "values": [{"quantity": "barrier", "definition": "The energy of saddle 1 less that of the surface before the step. It's the path's largest rise from a minimum to a later saddle.", "eV": {"r²SCAN+rVV10": 0.48, "rev-vdW-DF2": 0.42, "RPBE": 0.38}, "agreement": "The slab's 2 methods with dispersion span 0.06 eV, or 12% of r²SCAN+rVV10's value.", "zero_point_term_to_add_eV": {"r²SCAN+rVV10": -0.02}}, {"quantity": "reverse barrier", "definition": "The energy of saddle 1 less that of the path's end. It's the largest such rise on the way back from the path's end, from a minimum that has the new bond, and before any clearly lower one that lacks it.", "eV": {"r²SCAN+rVV10": 0.2, "rev-vdW-DF2": 0.19, "RPBE": 0.14}, "agreement": "The slab's 2 methods with dispersion span 0.01 eV, or 5% of r²SCAN+rVV10's value.", "zero_point_term_to_add_eV": {"r²SCAN+rVV10": -0.01}}, {"quantity": "largest rise", "definition": "Each method's own largest rise from one state to a later one, between the reactants and the products, among the states that it calculated. In r²SCAN+rVV10 it's from the surface before the step to the products apart.", "eV": {"r²SCAN+rVV10": 5.36, "rev-vdW-DF2": 5.29, "RPBE": 3.65}, "agreement": "The slab's 2 methods with dispersion span 0.07 eV, or 1% of r²SCAN+rVV10's value.", "zero_point_term_to_add_eV": {"r²SCAN+rVV10": -0.05}}, {"quantity": "reaction energy", "definition": "The energy of the products apart less that of the surface before the step. It's negative where the step releases energy. The surface after is the lowest of 3 relaxed forms.", "eV": {"r²SCAN+rVV10": 5.36, "rev-vdW-DF2": 5.29, "RPBE": 3.65}, "agreement": "The slab's 2 methods with dispersion agree on the sign, and span 0.07 eV, or 1% of r²SCAN+rVV10's value. RPBE, without dispersion, has the same sign as r²SCAN+rVV10.", "zero_point_term_to_add_eV": {"r²SCAN+rVV10": -0.05}}, {"quantity": "reaction energy before anything leaves", "definition": "The energy of the path's end less that of the surface before the step. The path's end may not be the adsorbed product's lowest form.", "eV": {"r²SCAN+rVV10": 0.28, "rev-vdW-DF2": 0.23, "RPBE": 0.25}, "agreement": "The slab's 2 methods with dispersion agree on the sign, and span 0.05 eV, or 18% of r²SCAN+rVV10's value. RPBE, without dispersion, has the same sign as r²SCAN+rVV10.", "zero_point_term_to_add_eV": {"r²SCAN+rVV10": -0.01}}, {"quantity": "desorption energy of what leaves", "definition": "The energy of the products apart less that of the path's end. It includes the surface's relaxation afterwards, and no barrier to it was searched for. The path's end may not be the adsorbed product's lowest form.", "eV": {"r²SCAN+rVV10": 5.08, "rev-vdW-DF2": 5.06, "RPBE": 3.41}, "agreement": "The slab's 2 methods with dispersion agree on the sign, and span 0.02 eV, or 0% of r²SCAN+rVV10's value. RPBE, without dispersion, has the same sign as r²SCAN+rVV10.", "zero_point_term_to_add_eV": {"r²SCAN+rVV10": -0.05}}, {"quantity": "reaction energy to the lowest adsorbed product found", "definition": "The energy of the lowest adsorbed product found, less that of the surface before the step. It came from a later check, which compared the minima that DFT had already met with any new ones that a learned potential proposed and DFT relaxed. No path to it is given. In it the adatom is on 3 terrace atoms, and has Cl at 2.60 Å (on 3 terrace atoms) and Cl at 2.67 Å (on 3 terrace atoms).", "eV": {"r²SCAN+rVV10": 0.01, "rev-vdW-DF2": -0.03, "RPBE": -0.03}, "agreement": "The slab's 2 methods with dispersion lie on both sides of zero, and span 0.04 eV."}, {"quantity": "desorption energy from the lowest adsorbed product found", "definition": "The energy of the products apart less that of this adsorbed product. No barrier to it was searched for.", "eV": {"r²SCAN+rVV10": 5.35, "rev-vdW-DF2": 5.32, "RPBE": 3.69}, "agreement": "The slab's 2 methods with dispersion agree on the sign, and span 0.03 eV, or 1% of r²SCAN+rVV10's value. RPBE, without dispersion, has the same sign as r²SCAN+rVV10."}], "rate_constants": {"about": "log₁₀ of rates in s⁻¹ over one saddle at one site, by harmonic transition-state theory. Each takes its method's energies, and r²SCAN+rVV10's quantum vibrations of the atoms that the zero-point terms cover, with those under 50 cm⁻¹ raised to that. The spread is that of the methods with dispersion. It isn't the whole error, since tunnelling, other paths, anharmonic motion and the other atoms' entropy are left out. None is given where a barrier is too low for the theory, or from a molecule that the method binds by under 3kT. They haven't been checked against measurements, and aren't rates of growth or etching.", "tables": [{"of": "From the surface before the step over saddle 1. The products lie above this saddle, so the whole step can be far slower.", "rates": [{"celsius": 25, "log10_per_second": {"r²SCAN+rVV10": 4.8, "rev-vdW-DF2": 5.9, "RPBE": 6.5}, "spread_in_decades": 1.1}, {"celsius": 250, "log10_per_second": {"r²SCAN+rVV10": 8.3, "rev-vdW-DF2": 8.9, "RPBE": 9.3}, "spread_in_decades": 0.6}, {"celsius": 600, "log10_per_second": {"r²SCAN+rVV10": 10.2, "rev-vdW-DF2": 10.6, "RPBE": 10.7}, "spread_in_decades": 0.4}]}, {"of": "Backwards from the path's end over saddle 1.", "rates": [{"celsius": 25, "log10_per_second": {"r²SCAN+rVV10": 9.2, "rev-vdW-DF2": 9.5, "RPBE": 10.4}, "spread_in_decades": 0.3}, {"celsius": 250, "log10_per_second": {"r²SCAN+rVV10": 10.7, "rev-vdW-DF2": 10.9, "RPBE": 11.3}, "spread_in_decades": 0.2}, {"celsius": 600, "log10_per_second": {"r²SCAN+rVV10": 11.5, "rev-vdW-DF2": 11.6, "RPBE": 11.9}, "spread_in_decades": 0.1}]}]}, "notes": ["In the surface after the step the other adsorbed Cl atoms are in the lowest arrangement that was relaxed for this record, so the energies to the gas include their rearranging.", "In rev-vdW-DF2 the atoms' moments differ much from r²SCAN+rVV10's in the surface before the step and saddle 1.", "In RPBE the atoms' moments differ much from r²SCAN+rVV10's in the surface before the step and saddle 1."], "states": {"about": "All of these are r²SCAN+rVV10's, unless a key names another method. An atom's number is its place in the cell, and a bonded neighbour is any atom within about 1.3 times the sum of the covalent radii, which at a saddle can be a mere contact. Energies count from the surface before the step, with any arriving gas far away. An imaginary wavenumber is from DFT's curvature along a direction that the optimiser's model gave, so its size is a lower limit. Atoms' moments are Hirshfeld's. Where a molecule has no bound empty level, its LUMO is a state of its box. A d band's centre is taken from 10 eV below the Fermi level to 5 eV above. The dipole is the whole cell's, and is positive where its positive end is on top.", "in_order": [{"state": "the surface before the step", "is": "a minimum", "energy_eV": 0.0, "lengths_Å": {"Nb65–Cl67": 4.78, "Nb50–Cl67": 2.57, "Nb54–Cl67": 2.55, "Nb55–Cl67": 2.61}, "bonded_neighbours_Å": {"Nb50": "Cl67 2.57, 10 Nb at 2.72 to 3.36", "Nb54": "Cl67 2.55, Cl70 2.73, 10 Nb at 2.84 to 3.34", "Nb55": "Cl67 2.61, Cl69 2.63, Cl68 2.93, 10 Nb at 2.84 to 3.37", "Nb65": "Nb49 2.45, Nb64 2.63, Nb61 2.78, Nb52 3.14, Cl66 2.69", "Cl67": "Nb54 2.55, Nb50 2.57, Nb55 2.61"}, "bader_charges_e": {"Nb50": 0.17, "Nb54": 0.38, "Nb55": 0.44, "Nb65": 0.12, "Cl67": -0.71}, "moments_muB": {"cell": 0.52, "Nb50": -0.03, "Nb54": 0.0, "Nb55": -0.01, "Nb65": 0.76, "Cl67": 0.0}, "work_function_eV": 4.01, "d_band_centres_from_the_fermi_level_eV": {"Nb50": 0.62, "Nb54": 0.59, "Nb55": 0.45, "Nb65": 0.55}, "dipole_e_Å": 0.48}, {"state": "the path's start", "is": "a minimum", "energy_eV": 0.0, "lengths_Å": {"Nb65–Cl67": 4.79, "Nb50–Cl67": 2.57, "Nb54–Cl67": 2.55, "Nb55–Cl67": 2.61}}, {"state": "saddle 1", "is": "a saddle", "energy_eV": 0.48, "lengths_Å": {"Nb65–Cl67": 3.84, "Nb50–Cl67": 2.53, "Nb54–Cl67": 2.53, "Nb55–Cl67": 3.57}, "angles_deg": {"Nb50–Cl67–Nb65": 80, "Nb54–Cl67–Nb65": 109, "Nb55–Cl67–Nb65": 140}, "imaginary_wavenumber_per_cm": 98, "bonded_neighbours_Å": {"Nb50": "Cl67 2.53, 10 Nb at 2.63 to 3.35", "Nb54": "Cl67 2.53, Cl70 2.90, 10 Nb at 2.78 to 3.35", "Nb55": "Cl69 2.62, Cl68 2.88, 10 Nb at 2.78 to 3.38", "Nb65": "Nb49 2.50, Nb64 2.58, Nb61 2.79, Nb52 3.16, Cl66 2.67", "Cl67": "Nb54 2.53, Nb50 2.53"}, "bader_charges_e": {"Nb50": 0.19, "Nb54": 0.33, "Nb55": 0.3, "Nb65": 0.16, "Cl67": -0.72}, "moments_muB": {"cell": 0.75, "Nb50": -0.05, "Nb54": 0.01, "Nb55": -0.02, "Nb65": 0.92, "Cl67": 0.01}, "work_function_eV": 4.03, "dipole_e_Å": 0.47}, {"state": "intermediate 1", "is": "a minimum", "energy_eV": 0.29, "lengths_Å": {"Nb65–Cl67": 3.42, "Nb50–Cl67": 2.63, "Nb54–Cl67": 2.56, "Nb55–Cl67": 4.07}, "other_bonds_since_the_reactants": "Nb49–Cl67 formed"}, {"state": "saddle 2", "is": "a saddle", "energy_eV": 0.29, "lengths_Å": {"Nb65–Cl67": 3.12, "Nb50–Cl67": 2.6, "Nb54–Cl67": 2.64, "Nb55–Cl67": 4.13}, "angles_deg": {"Nb50–Cl67–Nb65": 95, "Nb54–Cl67–Nb65": 129, "Nb55–Cl67–Nb65": 146}, "imaginary_wavenumber_per_cm": 34, "bonded_neighbours_Å": {"Nb50": "Cl67 2.60, 10 Nb at 2.65 to 3.37", "Nb54": "Cl67 2.64, Cl70 2.94, 10 Nb at 2.73 to 3.33", "Nb55": "Cl69 2.62, Cl68 3.01, 10 Nb at 2.73 to 3.41", "Nb65": "Nb49 2.51, Nb64 2.59, Nb61 2.79, Nb52 3.16, Cl66 2.64", "Cl67": "Nb50 2.60, Nb49 2.61, Nb54 2.64"}, "bader_charges_e": {"Nb50": 0.14, "Nb54": 0.25, "Nb55": 0.24, "Nb65": 0.24, "Cl67": -0.76}, "moments_muB": {"cell": 0.41, "Nb50": -0.04, "Nb54": 0.02, "Nb55": -0.01, "Nb65": 0.58, "Cl67": 0.01}, "work_function_eV": 3.96, "dipole_e_Å": 0.51, "other_bonds_since_the_reactants": "Nb49–Cl67 formed"}, {"state": "the path's end", "is": "a minimum", "energy_eV": 0.28, "lengths_Å": {"Nb65–Cl67": 2.78, "Nb50–Cl67": 2.63, "Nb54–Cl67": 2.79, "Nb55–Cl67": 4.28}, "bonded_neighbours_Å": {"Nb50": "Cl67 2.63, 10 Nb at 2.66 to 3.37", "Nb54": "10 Nb at 2.74 to 3.35, Cl70 2.76, Cl67 2.79", "Nb55": "Cl69 2.62, Cl68 3.02, 10 Nb at 2.74 to 3.43", "Nb65": "Nb49 2.46, Nb64 2.68, Nb61 2.84, Nb52 3.09, Cl66 2.61, Cl67 2.78", "Cl67": "Nb49 2.62, Nb50 2.63, Nb65 2.78, Nb54 2.79"}, "bader_charges_e": {"Nb50": 0.12, "Nb54": 0.25, "Nb55": 0.23, "Nb65": 0.3, "Cl67": -0.76}, "work_function_eV": 3.97, "dipole_e_Å": 0.5, "other_bonds_since_the_reactants": "Nb49–Cl67 formed"}, {"state": "the surface after the step", "is": "a minimum", "bonded_neighbours_Å": {"Nb50": "10 Nb at 2.78 to 3.36", "Nb54": "Cl69 2.72, 10 Nb at 2.77 to 3.31", "Nb55": "Cl70 2.54, 10 Nb at 2.77 to 3.46"}, "bader_charges_e": {"Nb50": -0.12, "Nb54": 0.11, "Nb55": 0.13}, "work_function_eV": 4.45, "dipole_e_Å": 0.18}, {"state": "the leaving gas", "is": "a molecule of NbCl₂", "lengths_Å": {"Nb65–Cl67": 2.3}, "bonded_neighbours_Å": {"Nb65": "Cl67 2.30, Cl66 2.30", "Cl67": "Nb65 2.30"}, "bader_charges_e": {"Nb65": 1.24, "Cl67": -0.62}, "moments_muB": {"molecule": 3.0, "Nb65": 2.97}, "homo_lumo_gap_eV": {"r²SCAN+rVV10": 1.61}}]}, "structures": {"about": "Positions in Å of the reacting groups and the atoms that hold them, with the vacuum along +z. The minima and saddles are r²SCAN+rVV10's. The slab is periodic in its plane, so two bonded atoms may be printed a cell apart.", "the path's start": "Nb49 3.81 5.43 12.75; Nb50 2.80 8.09 13.03; Nb52 4.79 2.73 13.04; Nb54 5.79 8.08 13.03; Nb55 4.77 10.73 13.11; Nb61 0.87 5.44 12.88; Nb63 2.86 -0.04 12.97; Nb64 1.85 2.78 12.82; Nb65 2.70 4.41 14.69; Cl66 3.12 1.76 14.88; Cl67 4.31 8.92 14.94", "saddle 1": "Nb49 3.81 5.42 12.83; Nb50 2.76 8.15 12.99; Nb52 4.78 2.75 13.04; Nb54 5.78 8.13 13.04; Nb55 4.77 10.72 13.04; Nb61 0.86 5.42 12.87; Nb63 2.85 -0.06 12.97; Nb64 1.85 2.75 12.82; Nb65 2.62 4.31 14.73; Cl66 3.16 1.70 14.88; Cl67 4.24 7.79 15.02", "saddle 2": "Nb49 3.83 5.41 12.84; Nb50 2.78 8.15 12.96; Nb52 4.78 2.74 13.06; Nb54 5.72 8.11 13.05; Nb55 4.77 10.68 13.03; Nb61 0.85 5.38 12.87; Nb63 2.86 -0.06 12.97; Nb64 1.84 2.74 12.83; Nb65 2.61 4.31 14.74; Cl66 3.12 1.72 14.89; Cl67 4.15 7.03 14.86", "the path's end": "Nb49 3.86 5.42 12.76; Nb50 2.77 8.14 12.97; Nb52 4.80 2.73 13.07; Nb54 5.70 8.08 13.07; Nb55 4.76 10.66 13.04; Nb61 0.87 5.36 12.89; Nb63 2.86 -0.03 12.98; Nb64 1.85 2.76 12.83; Nb65 2.80 4.40 14.73; Cl66 3.10 1.81 14.91; Cl67 4.00 6.89 14.93"}, "run_times": ["search for an adatom's site with the learned potential PET-MAD and D3(BJ), 2 runs (70 atoms): 355 to 459 s each on 16 vCPUs (AMD EPYC).", "r²SCAN+rVV10 relaxation, with the learned potential PET-MAD choosing the steps, 6 runs (67 to 70 atoms): 185 to 480 s each on 16 vCPUs (AMD EPYC, Intel Xeon).", "r²SCAN+rVV10 single point, with a search for lower electronic states, 6 runs (67 to 70 atoms): 861 to 2,139 s each on 16 vCPUs (AMD EPYC, Intel Xeon).", "r²SCAN+rVV10 relaxations of a molecule in the DFT code, from several shapes and spins (3 atoms): 1,484 s on 8 vCPUs (AMD EPYC).", "starts for a second search with the learned potential PET-MAD and D3(BJ), 2 runs (70 atoms): 129 to 136 s each on 8 vCPUs (Intel Xeon).", "searches for saddles and their ends with a learned potential, and not DFT, 7 runs (70 atoms): 14 to 71 s each on one shared H100.", "single points on a second search's paths with the learned potential PET-MAD and D3(BJ), 2 runs (70 atoms): 50 to 54 s each on 4 vCPUs (AMD EPYC, Intel Xeon).", "search for the step's paths with the learned potential PET-MAD and D3(BJ), 2 runs (70 atoms): 240 to 1,192 s each on 16 vCPUs (AMD EPYC, Intel Xeon).", "r²SCAN+rVV10 relaxation, with the learned potential PET-MAD choosing the steps, 5 runs (70 atoms): 459 to 1,215 s each on 32 vCPUs (AMD EPYC, AMD EPYC 9755).", "r²SCAN+rVV10 single point, with a search for lower electronic states, 10 runs (70 atoms): 280 to 879 s each on 32 vCPUs (AMD EPYC, AMD EPYC 9755, Intel Xeon).", "r²SCAN+rVV10 search for saddles and their ends in the DFT code, with the learned potential PET-MAD choosing the steps (70 atoms): 5,208 s on 32 vCPUs (AMD EPYC).", "relaxations with the learned potential PET-MAD and D3(BJ) (67 atoms): 356 s on 8 vCPUs (AMD EPYC).", "r²SCAN+rVV10 relaxation of a molecule in the DFT code, with the learned potential PET-MAD choosing the steps, 2 runs (3 atoms): 77 to 147 s each on 8 vCPUs (AMD EPYC, Intel Xeon).", "r²SCAN+rVV10 single point of a molecule in the DFT code, with a search for lower electronic states, 2 runs (3 atoms): 38 to 47 s each on 8 vCPUs (AMD EPYC, Intel Xeon).", "rev-vdW-DF2 single point of a molecule in the DFT code, with a search for lower electronic states (3 atoms): 36 s on 8 vCPUs (AMD EPYC).", "RPBE single point of a molecule in the DFT code, with a search for lower electronic states (3 atoms): 46 s on 8 vCPUs (Intel Xeon).", "rev-vdW-DF2 single point, with a search for lower electronic states, 2 runs (70 atoms): 174 to 275 s each on 32 vCPUs (AMD EPYC, AMD EPYC 9755).", "RPBE single point, with a search for lower electronic states, 2 runs (70 atoms): 199 to 259 s each on 32 vCPUs (AMD EPYC, AMD EPYC 9755).", "rev-vdW-DF2 single points on 4 structures in the DFT code, with a search for lower electronic states (70 atoms): 1,637 s on 32 vCPUs (Intel Xeon).", "RPBE single points on 4 structures in the DFT code, with a search for lower electronic states (70 atoms): 1,169 s on 32 vCPUs (AMD EPYC 9755).", "r²SCAN+rVV10 force constants by finite differences in the DFT code, 2 runs (67 to 70 atoms): 930 to 2,550 s each on 16 vCPUs (Intel Xeon, Intel Xeon 6975P-C).", "r²SCAN+rVV10 force constants by finite differences in the DFT code (3 atoms): 138 s on 8 vCPUs (Intel Xeon).", "r²SCAN+rVV10 force constants by finite differences in the DFT code, 3 runs (70 atoms): 2,951 to 9,495 s each on 32 vCPUs (AMD EPYC, Intel Xeon).", "relaxations with a learned potential, and not DFT (70 atoms): 1 s on one shared H100."]}